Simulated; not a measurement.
{"formula": "NaLiCoBr4", "space_group": "I-4", "property": "Bader charges", "method": {"name": "r²SCAN+U+rVV10 (U = 2.3 eV on Co), with Bader's analysis of the density", "program": "our DFT code", "known_error": "In our tests on over 100 crystals, our DFT code's and VASP's mean charges of an element differed by 0.01 e in the median, and by about 0.3 e at most, in perchlorates, where our DFT code's match a calculation with all the electrons."}, "notes": ["A Bader charge is not an oxidation state: in a salt it's usually smaller, and in an alloy it also counts how the atoms share the space.", "Our own script averages the atoms' charges, and gives any maximum of the density on a bond between two like atoms of a non-metal or metalloid to those atoms.", "The remaining notes are on the crystal's structure and ground state.", "In our tests on five chlorides and bromides, the gap in r²SCAN with a U was up to 1.5 eV too narrow.", "r²SCAN+U+rVV10 can choose the wrong magnetic order, or give one to a crystal that really has none."], "caution": "The crystal's structure or ground state is in some doubt; see the notes after the results.", "structure": {"cell": {"a": 6.711, "c": 8.945}, "sites": [["Na", "2a", 0, 0, 0], ["Li", "2b", 0, 0, 0.5], ["Co", "2c", 0, 0.5, 0.25], ["Br", "8g", 0.212, 0.2487, 0.3637]], "relaxed_in": "r²SCAN+U+rVV10 (U = 2.3 eV on Co)", "starting_structure": "a calculated one from the Alexandria database"}, "values": {"mean_charges_e": {"Na": 0.88, "Li": 0.9, "Co": 1.09, "Br": -0.72}, "mean_basin_volumes_Å3": {"Na": 10.5, "Li": 3.8, "Co": 14.3, "Br": 42.3}}, "ground_state": {"method": "r²SCAN+U+rVV10", "program": "our DFT code", "energy_above_hull_meV_per_atom": 65, "magnetic_order": "ferromagnetic", "kind_of_order_is_decided_in_this_method": false}, "notes_on_the_results": {"notes": ["The remaining notes are on the crystal's structure and ground state.", "The magnetic order is undecided, since the lowest states are too close to rank with confidence.", "The gap depends on the order: in r²SCAN+U+rVV10 and on the same k-points, another state, with opposed spins and no net moment, has a gap that is 0.09 eV wider."]}, "run_times": {"this_property": ["Our DFT code, r²SCAN+U+rVV10 single point with Bader charges (7 atoms, 192 k-points, spin-polarised): 85 s on 4 vCPUs (Intel Xeon)."]}}